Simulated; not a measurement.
{"formula": "BaS3", "space_group": "P2_12_12", "property": "Seebeck coefficient against doping and temperature", "of": {"carriers": "holes"}, "method": {"name": "Boltzmann equation at a constant relaxation time, on HSE06's bands with spin–orbit coupling, as our own script fitted them to its levels and r²SCAN's", "program": "The DFT code and BoltzTraP2 26.3.1", "known_error": "In our only tests with gaps over 1 eV in r²SCAN, on three oxides and TiCoSb, whose gaps reach 2.2 eV, it fell short of all 14 measured coefficients, typically by a third. Our checks add no k-points between the lines that a note describes, so a value can occasionally be off by several times what they show, above all where many bands cross near an edge, as in a supercell."}, "notes": ["Each mass is that of one parabolic band with as many holes and the same conductivity or Seebeck coefficient.", "The values without an axis are for grains of all orientations side by side.", "While one sign of carrier conducts, the coefficient depends on how the relaxation time changes with energy, and not on its length. The second set of values has scattering in proportion to the density of states, which in doped crystals missed measurements by more, nearly always falling short, and sometimes had the wrong sign.", "The highest power factor is sought among the dopings of 10¹⁷ to 10²¹ per cm³ that give the coefficient the carriers' own sign, and leave the Fermi level within 0.5 eV of the gap.", "Doping only moves the Fermi level in the static crystal's bands, which is crude at 10²¹ per cm³. Phonon drag and polarons are left out, and whether the crystal can be so doped or so heated isn't calculated.", "The remaining notes are on the crystal's structure and ground state.", "A real form can lie above another if it is made at high pressure or temperature. DFT can also misrank two forms, as r²SCAN puts rutile above anatase, and hcp Co above bcc.", "The gap in r²SCAN+rVV10 is typically 20 to 30% too narrow, by our tests."], "structure": {"cell": {"a": 8.424, "b": 9.987, "c": 5.043}, "sites": [["Ba", "2a", 0, 0, 0.0142], ["Ba", "2b", 0, 0.5, 0.9727], ["S", "4c", 0.1861, 0.2092, 0.5925], ["S", "4c", 0.2447, 0.0076, 0.5308], ["S", "4c", 0.2499, 0.2491, 0.9857]], "relaxed_in": "r²SCAN+rVV10", "starting_structure": "a calculated one from the Materials Project"}, "values": {"net_doping_per_cm3": [1e+18, 1e+19, 1e+20, 1e+21], "seebeck_coefficient_microvolt_per_K": {"300 K": [658, 460, 264, 93], "600 K": [733, 534, 337, 145], "900 K": [766, 568, 369, 172]}, "seebeck_coefficient_with_scattering_by_density_of_states_microvolt_per_K": {"300 K": [611, 413, 219, 42], "600 K": [688, 489, 292, 105], "900 K": [735, 537, 339, 149]}, "seebeck_coefficient_by_axis_microvolt_per_K": {"a": {"300 K": [663, 465, 273, 123], "600 K": [763, 565, 368, 180], "900 K": [798, 599, 401, 203]}, "b": {"300 K": [674, 476, 279, 104], "600 K": [743, 544, 346, 151], "900 K": [769, 571, 372, 172]}, "c": {"300 K": [639, 441, 244, 60], "600 K": [703, 504, 306, 112], "900 K": [740, 541, 343, 146]}}, "conductivity_over_relaxation_time_1e18_per_ohm_m_s": {"300 K": [0.015, 0.15, 1.4, 12], "600 K": [0.011, 0.11, 1.1, 9.4], "900 K": [0.0085, 0.085, 0.84, 7.4]}, "conductivity_over_relaxation_time_by_axis_1e18_per_ohm_m_s": {"a": {"300 K": [0.0059, 0.059, 0.57, 5.4], "600 K": [0.0052, 0.052, 0.52, 5.0], "900 K": [0.0047, 0.047, 0.46, 4.4]}, "b": {"300 K": [0.02, 0.2, 2.0, 19], "600 K": [0.017, 0.17, 1.7, 15], "900 K": [0.013, 0.13, 1.3, 12]}, "c": {"300 K": [0.018, 0.18, 1.7, 12], "600 K": [0.011, 0.11, 1.1, 8.0], "900 K": [0.0074, 0.074, 0.72, 5.8]}}, "fermi_level_below_the_valence_band_top_eV": {"300 K": [-0.13, -0.07, -0.01, 0.09], "600 K": [-0.33, -0.21, -0.09, 0.05], "900 K": [-0.54, -0.37, -0.19, 0.01]}, "conductivity_mass_in_electron_masses": {"300 K": [1.9, 1.9, 1.9, 2.3], "600 K": [2.5, 2.5, 2.6, 3.0], "900 K": [3.3, 3.3, 3.4, 3.8]}, "seebeck_mass_in_electron_masses": {"300 K": [3.6, 3.6, 3.5, 3.3], "600 K": [3.2, 3.2, 3.2, 2.9], "900 K": [2.8, 2.7, 2.7, 2.5]}, "highest_power_factor_over_relaxation_time_1e10_W_per_m_K2_s": {"300 K": 13, "600 K": 21, "900 K": 22}, "doping_at_that_power_factor_per_cm3": {"300 K": 4e+20, "600 K": 6e+20, "900 K": 8e+20}, "seebeck_coefficient_at_that_power_factor_microvolt_per_K": {"300 K": 162, "600 K": 182, "900 K": 191}, "gap_of_these_bands_eV": 1.98}, "ground_state": {"method": "r²SCAN+rVV10", "program": "dft", "energy_above_hull_meV_per_atom": 59, "magnetic_order": "none"}, "notes_on_the_results": {"notes": ["The bands are r²SCAN's, corrected by a fit to HSE06's own levels at 40 k-points. Near the edges the fit misses a point that is left out of it by about 2 meV, on average.", "The bands have a gap of 1.98 eV, against a gap of 1.27 eV in r²SCAN with spin–orbit coupling.", "Within 0.3 eV of their top, the valence bands have maxima at the zone-boundary point k = (0.5, 0, 0.5) (one valley, shared by 2 bands) and at the zone-boundary point k = (0, 0.5, 0.5) (one valley, in one spin–orbit branch, 0.15 eV lower). Here k is in the reciprocal axes of the conventional cell. Valleys with a barrier of under 15 meV between them count as one. Where the coupling parts the spins, a valley that is named for a point may lie beside it. Where two bands cross, the interpolation can make the crossing look like a valley.", "The sums count the calculated bands' states within 1.2 eV of the band edges, with BoltzTraP2's limit on the Fermi function's argument (fd._FD_XMAX) set to 60. For the second set, our script finds the mean squared velocity at each energy in bins of 0.005 meV, on up to eight randomly shifted k-meshes.", "BoltzTraP2 interpolated the bands from 429 k-points that symmetry leaves distinct, and misses further points near the edges by about 1 meV. The crystal's lattice planes lie up to 10.0 Å apart, so each k-point near a band edge was put on a line of 12 across the zone, at right angles to those planes. As a check, the sums were repeated with lines of half as many, and with a Fourier series that is smoother from one line to the next, each time with other random shifts. That changes the given tables of Seebeck coefficients and conductivities by 3% or less, with a coefficient's size taken as at least 86 μV/K and at most 500.", "The remaining notes are on the crystal's structure and ground state.", "The crystal lies 59 meV per atom above another structure of this formula, one from the Materials Project in space group P-42_1m."]}, "run_times": {"this_property": ["r²SCAN single point, 2 runs (16 atoms): 26 s (24 k-points) and 27 s (96 k-points) on 4 vCPUs (Intel Xeon).", "r²SCAN single point with band energies (16 atoms, 24 k-points, bands at 54 k-points): 11 s on 16 vCPUs (AMD EPYC).", "r²SCAN single point with band energies, 2 runs (16 atoms, 24 k-points): 19 s (bands at 22 k-points) and 20 s (bands at 21 k-points) on 4 vCPUs (AMD EPYC).", "r²SCAN+SOC single point with band energies, 4 runs (16 atoms, 24 k-points): from 17 s (bands at 6 k-points) to 1.8 min (bands at 75 k-points) on 16 vCPUs (AMD EPYC), summing to 4.3 min.", "Gaussian-process model of a hybrid's correction to the bands, 3 runs: 2 to 3 s each on 4 vCPUs (Intel Xeon), summing to 7 s.", "HSE06+SOC single point with band energies, 2 runs (16 atoms, 8 k-points, light settings): 3.6 min (bands at 15 k-points) and 5.6 min (bands at 19 k-points) on 16 vCPUs (AMD EPYC).", "r²SCAN+SOC single point with band energies, 3 runs (16 atoms, 24 k-points): from 2.9 min (bands at 88 k-points) to 4.5 min (bands at 87 k-points) on 16 vCPUs (Intel Xeon), summing to 10 min.", "BoltzTraP2, band interpolation and Boltzmann transport, 3 runs (16 atoms, 22 bands): from 21 s (350 irreducible k-points) to 24 s (429 irreducible k-points) on 4 vCPUs (AMD EPYC), summing to 66 s.", "BoltzTraP2, band interpolation and search for valleys (16 atoms, 22 bands, 172 irreducible k-points): 3 s on 4 vCPUs (AMD EPYC).", "Together these used 6.6 vCPU-hours."]}}